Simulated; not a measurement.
{"formula": "LuAl(BO3)2", "space_group": "R-3", "property": "refractive index and optical absorption", "method": {"name": "r²SCAN by independent particles, moved to HSE06's gap, without excitons, local fields, phonons or spin–orbit coupling", "program": "dft", "known_error": "In our tests on 54 crystals with direct gaps over 1.2 eV, it missed the refractive index measured below the gap by 3% on average, while Abbe numbers were about a quarter too high, and absorption near the edge was often only half the measured."}, "notes": ["r²SCAN puts lutetium's filled 4f level too high, so it may form the valence top here or mix into it, where a real crystal's doesn't.", "The onsets share the error of HSE06's gap. In our tests on 19 crystals other than halides to which it gave over 6 eV, HSE06 missed the measured gap, mostly an edge of absorption, by 0.65 eV on average, and was usually too narrow.", "Coordinates of k are in the reciprocal axes of the conventional cell.", "The remaining notes are on the crystal's structure and ground state.", "The gap in r²SCAN is typically 20 to 30% too narrow, by our tests."], "values": {"refractive_index_at_long_wavelengths": 1.75, "electronic_permittivity": 3.06, "refractive_index_at_589_nm": 1.76, "refractive_index_at_589_nm_by_polarisation": {"across c": 1.78, "along c": 1.73}, "birefringence_at_long_wavelengths": 0.055, "birefringence_at_589_nm": 0.057, "abbe_number": 76, "onset_of_direct_absorption_at_1_per_μm_eV": 7.91, "onset_above_band_gap_eV": 0.13, "onset_of_direct_absorption_at_10_per_μm_eV": 8.32, "direct_absorption_at_589_nm_per_μm": 0, "efficiency_of_an_ideal_solar_cell_0.5_μm_thick_by_direct_absorption_percent": 0.0}, "structure": {"cell": {"a": 4.672, "c": 15.041}, "sites": [["Lu", "3a", 0, 0, 0], ["Al", "3b", 0, 0, 0.5], ["B", "6c", 0, 0, 0.239], ["O", "18f", 0.0227, 0.3917, 0.9085]], "relaxed_in": "r²SCAN", "starting_structure": "a calculated one, made by putting other elements into a structure from the Materials Project or the Crystallography Open Database and relaxing it with the learned potential PET-OMat"}, "ground_state": {"method": "r²SCAN", "program": "dft", "energy_above_hull_meV_per_atom": 10, "magnetic_order": "none"}, "notes_on_the_results": {"notes": ["Every transition is moved up by 1.36 eV, which makes the least direct gap 7.90 eV, as in HSE06. The band gap in HSE06 is 7.78 eV, and without phonons nothing is absorbed between the two.", "The transition across r²SCAN's least direct gap, at the zone-boundary point k = (0, 0.5, 1), is weak: its Kane energy 2|p|²/m is 0.80 eV, as a mean over polarisations (1.2 across c and 0.00 along c). The first transition at that point whose mean Kane energy is 1 eV or more lies 1.99 eV higher.", "Some polarisation reaches 1 per μm at 7.90 eV, and at 8.17 eV all of them do, a spread of 0.26 eV. By axis, it is first reached at 7.90 eV across c and 8.17 eV along c.", "Up to 15 eV, the mean ε₂, smoothed by 0.1 eV, has peaks of 3.5 at 9.9 eV, 3.7 at 10.9 eV, 3.6 at 12.7 eV and 3.4 at 13.7 eV."]}, "run_times": {"this_property": ["HSE06 single point with band energies (10 atoms, 4×4×4 k-mesh, bands at 2 k-points): 13 s on 16 vCPUs (Intel Xeon).", "r²SCAN single point with independent-particle optics (10 atoms, 196 k-points, 68 bands, k·p interpolation between the k-points): 62 s on 4 vCPUs (Intel Xeon).", "r²SCAN single point with independent-particle optics (10 atoms, 196 k-points, 1 k-point for the optics, 25 empty bands): 21 s on 4 vCPUs (Intel Xeon).", "Together these used 9.0 vCPU-minutes."]}}